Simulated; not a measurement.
{"formula": "LaYAl4", "space_group": "F-43m", "property": "orbital make-up of the electronic states", "method": {"name": "r²SCAN, with Löwdin's projections of the states", "program": "our DFT code", "known_error": "In our tests on 61 crystals, our DFT code and VASP agreed within 0.05 eV on a centre and 1 point on a share nine times in ten, but another choice of orbitals often changes a share by 10 to 60% of itself, and typically moves a centre by 0.1 eV, or by 0.3 for an early metal's d and 0.7 for a metal's p."}, "notes": ["Our DFT code projects the states on free atoms' orbitals, made orthogonal by Löwdin's method, and our own script averages over energy, so counts and shares are approximate.", "A shell's centre is the mean energy of the middle 80% of its filled states, over all its element's atoms, and its marks are the means around their 10% and 90% points. Its count includes its share of the bonds, so a formally empty shell has one too.", "Energies are from the Fermi level, and states are counted down to −12 eV, or −17 for La 5d, Y 4d and Al 3p. A shell may have gaps between its marks, so its centre is a mean and needn't be a level. Weight in a distant band can pull a mark far out, and the centre too.", "Densities of states are of both spins, and are converged to about 5%, except beside narrow peaks and in dips. Those at the Fermi level are averaged over about 0.1 eV, so beside a steep edge they take in its tail.", "The rest of the states lies in shells that aren't named, such as most elements' outer s, or in no orbital, as between the atoms. Most metals' empty p shells aren't projected on, so their neighbours' counts and shares take in part of that weight.", "The d shells of La and Y are wide enough to take in part of the neighbours' states, so their weight in the filled states and at the Fermi level can be too high.", "The f shell of La is empty in the free atom, so its count is mixed in from other states, and its weight in the filled states and at the Fermi level depends much on the projection."], "values": {"filled_shells": {"La 5d": {"electrons_per_atom": 2.5, "centre_eV": -2.06, "lower_mark_eV": -5.3, "upper_mark_eV": -0.2}, "La 4f": {"electrons_per_atom": 0.1, "centre_eV": -1.42, "lower_mark_eV": -3.8, "upper_mark_eV": -0.2}, "Y 4d": {"electrons_per_atom": 2.1, "centre_eV": -1.85, "lower_mark_eV": -5.6, "upper_mark_eV": -0.2}, "Al 3p": {"electrons_per_atom": 2.2, "centre_eV": -2.99, "lower_mark_eV": -7.2, "upper_mark_eV": -0.6}}, "states_at_the_fermi_level_per_eV_per_atom": 0.81, "mean_states_per_eV_per_atom_in_ranges_from_the_fermi_level": {"−1.5 to 0 eV": 0.51, "−0.3 to 0 eV": 0.66, "0 to 0.3 eV": 0.43, "0 to 1.5 eV": 0.54}, "shares_at_the_fermi_level_percent": {"Al 3p": 42, "La 5d": 26, "Y 4d": 22, "La 4f": 2, "the rest": 8}, "states_at_the_fermi_level_per_eV_per_atom_of_its_element": {"La 5d": 1.26, "La 4f": 0.097, "Y 4d": 1.09, "Al 3p": 0.51}}, "structure": {"cell": {"a": 8.004}, "sites": [["La", "4a", 0, 0, 0], ["Y", "4c", 0.25, 0.25, 0.25], ["Al", "16e", 0.625, 0.625, 0.625]], "relaxed_in": "r²SCAN", "starting_structure": "a calculated one from the Materials Project"}, "ground_state": {"method": "r²SCAN", "program": "our DFT code", "energy_above_hull_meV_per_atom": 28, "magnetic_order": "none"}, "notes_on_the_results": {"notes": ["Within 1.5 eV of the Fermi level the density of states, per eV and atom and averaged over about 0.1 eV, is highest (0.84) at −0.05 eV. It stays above half of that from −0.33 to +0.13 eV. Within 1.5 eV of the Fermi level it is lowest (0.27) at +0.30 eV."]}, "run_times": {"this_property": ["Our DFT code, r²SCAN single point with density of states (6 atoms, 8×8×8 k-mesh, 14×14×14 k-mesh for the density of states): 22 s on 4 vCPUs (AMD EPYC)."]}}